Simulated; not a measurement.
{"formula": "Sr2CuPtO6", "space_group": "R-3", "property": "relaxed structure and formation energy", "method": {"name": "r²SCAN", "program": "our DFT code", "known_error": "On oxides and halides in our tests, it missed measured formation enthalpies by 0.07 eV per atom and volumes by 1% on average. Its competing phases and elements may have used any of our builds. Put on one zero, their energies agreed within 0.13 meV per atom in nine of ten, but about one magnetic run in fifty ended in another state."}, "notes": ["A learned potential took the relaxation's first steps, and DFT finished it. No distortion of lower symmetry was looked for, except any that an order of spins or orbitals brings, so the crystal may be unstable against one.", "The values with spin–orbit coupling rest on a further run, with no atom moved and the spins started along c. All the others leave it out. In our tests on six compounds, our DFT code and VASP differed by 0.01 eV per atom on average in the coupling's effect on the formation energy.", "The hull is built from a list of measured and predicted phases of these elements, in the same method. Most of those were relaxed by a learned potential and then loosely by DFT, which in a few left the potential's cell as it was.", "In our tests the cohesive energies of 22 transition metals missed by 0.4 eV per atom on average, and a compound carries its elements' errors in proportion.", "The states at the Fermi level are averaged over about 0.1 eV.", "Through its 9 O, Sr shares faces with 1 Cu and 1 Pt, edges with 6 Sr, 3 Cu and 3 Pt, and corners with 6 Sr. Through its 6 O, Cu shares faces with 2 Sr, edges with 6 Sr, and corners with 6 Pt. Through its 6 O, Pt shares faces with 2 Sr, edges with 6 Sr, and corners with 6 Cu.", "The formation energy is relative to fcc Sr (ferromagnetic in r²SCAN, unlike the real metal; the moments lower that metal by about 8 meV per Sr atom), fcc Cu, fcc Pt and O₂ molecules.", "Our list of phases has no other structure of this formula, so none was compared.", "Without a U, r²SCAN can turn an insulating oxide or halide with moments into a metal.", "The magnetic orders were compared without spin–orbit coupling, which is strong on Pt, and can change which is lowest.", "r²SCAN can give a metal moments that are too large, or that the real one lacks, and can choose the wrong order."], "caution": "Some of these results are doubtful; see the notes after them.", "values": {"formation_energy_eV_per_atom": -1.627, "energy_above_hull_meV_per_atom": 64, "cohesive_energy_eV_per_atom": 4.65, "band_gap_eV": 0.0, "states_at_fermi_level_per_eV_per_atom": 0.47, "unenhanced_sommerfeld_coefficient_mJ_per_K2_per_mol_of_atoms": 1.1, "density_g_per_cm3": 7.26, "volume_Å3_per_atom": 12.12, "magnetic_order": "ferromagnetic", "kind_of_order_is_decided_in_this_method": true, "net_moment_μB_per_formula_unit": 3.0, "formation_energy_with_spin_orbit_eV_per_atom": -1.644, "band_gap_with_spin_orbit_eV": 0.0, "states_at_fermi_level_with_spin_orbit_per_eV_per_atom": 0.58, "dimensions_of_bonding": 3, "is_polar": false, "nearest_neighbours_Å": {"Pt–O": 1.98, "Cu–O": 2.01, "Sr–O": 2.48}, "neighbours": {"Sr": "9 O (3 at 2.48, 3 at 2.76 and 3 at 2.77 Å) [3 more O at 3.14 Å]", "Cu": "6 O at 2.01 Å [CuO₆ octahedron]", "Pt": "6 O at 1.98 Å [PtO₆ octahedron]", "O": "1 Pt at 1.98 Å, 1 Cu at 2.01 Å (Pt–O–Cu 161°) and 3 Sr (1 at 2.48, 1 at 2.76 and 1 at 2.77 Å)"}, "shortest_distances_of_other_pairs_Å": {"Sr–Cu": 3.32, "Sr–Pt": 3.34, "Sr–Sr": 3.92, "Cu–Pt": 3.93}, "lowest_mixture_of_other_formulas": [{"formula": "Sr2Pt3O9", "space_group": "I23", "share_of_atoms": 0.382, "formation_energy_eV_per_atom": -1.404, "structure_is_by_analogy": true}, {"formula": "SrCu2O4", "space_group": "I4_1/a", "share_of_atoms": 0.35, "formation_energy_eV_per_atom": -1.467, "structure_is_by_analogy": true}, {"formula": "Sr4PtO6", "space_group": "R-3c", "share_of_atoms": 0.2, "formation_energy_eV_per_atom": -2.488, "structure_is_from": "the Materials Project"}, {"formula": "SrO2", "space_group": "C2/c", "share_of_atoms": 0.068, "formation_energy_eV_per_atom": -2.097, "structure_is_from": "OQMD"}], "energy_above_that_mixture_meV_per_atom": 64, "lower_form_from_the_search_of_magnetic_orders": {"space_group": "I4/m", "cell": {"a": 5.431, "c": 8.227}, "sites": [["Sr", "4d", 0, 0.5, 0.25], ["Cu", "2a", 0, 0, 0], ["Pt", "2b", 0, 0, 0.5], ["O", "4e", 0, 0, 0.2585], ["O", "8h", 0.1954, 0.3041, 0]]}}, "structure": {"cell": {"a": 5.616, "c": 13.314}, "sites": [["Sr", "6c", 0, 0, 0.2494], ["Cu", "3a", 0, 0, 0], ["Pt", "3b", 0, 0, 0.5], ["O", "18f", 0.004, 0.4429, 0.25]], "relaxed_in": "r²SCAN", "before_relaxation": {"source": "a calculated one from the Alexandria database", "space_group": "R-3", "cell": {"a": 5.71, "c": 13.451}, "sites": [["Sr", "6c", 0, 0, 0.2495], ["Cu", "3a", 0, 0, 0], ["Pt", "3b", 0, 0, 0.5], ["O", "18f", 0.0059, 0.4383, 0.2504]]}}, "notes_on_the_results": {"notes": ["The search of magnetic orders also led to another form, with space group I4/m and 12.13 Å³ per atom, which is 4 meV per atom lower. That form is ferromagnetic, with moments of up to 0.81 μB within atomic spheres.", "Neighbours in that form: Sr has 12 O (4 at 2.55, 4 at 2.72 and 4 at 3.11 Å) [distorted SrO₁₂ cuboctahedron]. Cu has 6 O (4 at 1.96 and 2 at 2.13 Å) [CuO₆ octahedron]. Pt has 6 O (4 at 1.97 and 2 at 1.99 Å) [PtO₆ octahedron]. O1 has 1 Pt at 1.99 Å, 1 Cu at 2.13 Å (Pt–O–Cu 180°) and 4 Sr at 2.72 Å. O2 has 1 Cu at 1.96 Å, 1 Pt at 1.97 Å (Cu–O–Pt 155°) and 4 Sr (2 at 2.55 and 2 at 3.11 Å). The shortest Sr–Cu distance is 3.41 Å, Sr–Pt 3.41 Å, Sr–Sr 3.84 Å and Cu–Pt 3.84 Å.", "The other values and the later notes are of the crystal, and not of that form.", "The SrO₂ in the mixture lies 9 meV per atom below a measured form, which is in space group I4/mmm (COD 1010114).", "The Pt ions lie on a symmetry axis and, by a rough count from the net moment, may have their d level partly filled. Uniform strains that split it led to no clearly lower state, but no run started from a Jahn–Teller distortion that alternates from ion to ion. So r²SCAN could have missed a gap that needs such a distortion, or an order of the orbitals or charges."]}, "run_times": {"relaxation_and_ground_state": ["The learned potential PET-MAD, first guess at the structure, which DFT may not use (10 atoms): 13 s on 4 vCPUs (AMD EPYC).", "Our DFT code, r²SCAN single point, 5 runs (10 atoms): from 10 s (6×6×6 k-mesh, light settings) to 20 s (6×6×6 k-mesh, spin-polarised, light settings) on 4 vCPUs (Intel Xeon), summing to 82 s.", "Our DFT code, r²SCAN single point, 14 runs (spin-polarised): from 8 s (10 atoms, 162 k-points, light settings) to 99 s (40 atoms, 128 k-points, light settings) on 16 vCPUs (Intel Xeon), summing to 5.1 min.", "Our DFT code, r²SCAN relaxation, 12 runs (spin-polarised): from 11 s (10 atoms, 7×7×7 k-mesh, 5 steps) to 7.8 min (40 atoms, 256 k-points, 7 steps) on 16 vCPUs (Intel Xeon), summing to 33 min.", "Our DFT code, r²SCAN single point with band energies, 2 runs (10 atoms, 1,024 k-points, spin-polarised): 41 s (bands at 7 k-points) and 51 s (bands at 294 k-points) on 16 vCPUs (Intel Xeon).", "Our DFT code, r²SCAN single point with density of states (10 atoms, 162 k-points, 1,296-point k-mesh for the density of states, spin-polarised): 17 s on 16 vCPUs (Intel Xeon).", "Our DFT code, r²SCAN+SOC single point with density of states (10 atoms, 162 k-points, 1,296-point k-mesh for the density of states): 41 s on 16 vCPUs (Intel Xeon).", "Together these used 11 vCPU-hours."]}}